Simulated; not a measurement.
{"formula": "MoSeS", "space_group": "P-3m1", "property": "point defect", "of": {"defect": "Se vacancy"}, "method": {"name": "HSE06 supercell at one k-point, with the atoms held where r²SCAN+rVV10 left them after a search in PBEsol, and corrected for its size", "program": "VASP 6.6.1, with our DFT code for the band gap and the permittivities, and pydefect 0.10.1 for the correction", "known_error": "Seven anion vacancies' levels were 0.5 eV from measured ones on average."}, "notes": ["Charges from +2 to −2 were calculated, in a supercell of 54 atoms whose images lie 9.7 Å apart. There, at one mean-value k-point, away from Γ, VASP relaxed nine defect structures with PBEsol, and then, with r²SCAN+rVV10, the best at each charge that the defect held. A relaxation stops, often at its first step in the second functional, once it is predicted to gain under 4 meV more in the first or 8 meV in the second, and that gain is counted. One that runs out of steps may have up to 50 meV left. The size correction (after Kumagai and Oba) uses a static permittivity of 6.1 to 15.8 by axis."], "caution": "The crystal's structure or ground state is in some doubt; see the notes after the results.", "values": {"host_band_gap_eV": 1.29, "stable_charges": [0, -1], "transition_levels": [{"charges": "0/-1", "above_valence_band_eV": 0.73, "below_conduction_band_eV": 0.57}]}, "structure": {"cell": {"a": 3.241, "c": 12.871}, "sites": [["Mo", "2c", 0, 0, 0.2375], ["Se", "2d", "1/3", "2/3", 0.3688], ["S", "2d", "1/3", "2/3", 0.1193]], "relaxed_in": "r²SCAN+rVV10", "starting_structure": "a calculated one from the Materials Project"}, "ground_state": {"method": "r²SCAN+rVV10", "program": "our DFT code", "energy_above_hull_meV_per_atom": 16, "magnetic_order": "none"}, "notes_on_the_results": {"notes": ["VASP then ran HSE06 on three of the defect's structures and on the perfect cell, with the atoms held. Those are the states that were stable in r²SCAN or might become so, and the hybrid hasn't tested any other charge. The valence-band top is the perfect cell's highest level, moved by r²SCAN's step from its k-point to the true top, and the gap of 1.3 eV is HSE06's by our DFT code.", "As the Fermi level rises through the gap, the defect's charge goes from 0 to −1. (0/−1) lies 0.73 eV above the valence-band top and 0.57 eV below the conduction-band bottom. No positive state was found to be stable in the gap.", "Counting from the valence-band top, the study from r²SCAN+rVV10's energies, in the same gap, has (0/−1) at 0.78 eV.", "At a charge of 0, its 3 nearest Mo (at first 2.52 Å away) move about 0.05 Å inwards. At a charge of −1, with one unpaired electron and 84% of the atoms' spin on three Mo, its 3 nearest Mo (at first 2.52 Å away) move about 0.05 Å inwards.", "The remaining notes are on the crystal's structure and ground state.", "At its size, the gap in r²SCAN+rVV10 is typically 20 to 40% too narrow, by our tests, and can be under half the real one."]}, "run_times": {"this_property": ["Our DFT code, r²SCAN single point, 2 runs (6 atoms): 4 s (98 k-points) and 16 s (432 k-points) on 4 vCPUs.", "Our DFT code, r²SCAN single point with band energies, 4 runs (6 atoms, 225 k-points): from 3 s (bands at 21 k-points) to 8 s (bands at 31 k-points) on 4 vCPUs, summing to 25 s.", "Our DFT code, HSE06 single point with band energies (6 atoms, 225 k-points, bands at 3 k-points): 1.7 min on 16 vCPUs (Intel Xeon).", "Our DFT code, HSE06 single point (6 atoms, 225 k-points): 18 s on 16 vCPUs (AMD EPYC).", "Our DFT code, r²SCAN DFPT Γ-point phonons, permittivity and Born charges with their ground state (6 atoms, 225 k-points, further k-points of its own for the field's response): 49 s on 4 vCPUs (Intel Xeon 6975P-C).", "pydefect, finite-size charge corrections, 11 runs: 1 to 5 s each on 4 vCPUs, summing to 32 s.", "Its runs, timed or not, include those on the perfect crystal, and the semilocal search for the defect's structures."]}}